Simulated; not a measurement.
{"formula": "NbCr2", "space_group": "P6_3/mmc", "property": "relaxed structure and formation energy", "method": {"name": "r²SCAN", "program": "dft", "known_error": "On magnetic metals in our tests, it missed measured formation enthalpies by 0.08 eV per atom and volumes by 2% on average."}, "notes": ["A learned potential took the relaxation's first steps, and DFT finished it. No distortion of lower symmetry was looked for, except any that an order of spins or orbitals brings, so the crystal may be unstable against one.", "The hull is built from a list of measured and predicted phases of these elements, in the same method. Most of those were relaxed by a learned potential and then loosely by DFT, which in a few left the potential's cell as it was.", "In our tests the cohesive energies of 22 transition metals missed by 0.4 eV per atom on average, and a compound carries its elements' errors in proportion.", "The states at the Fermi level are averaged over about 0.1 eV.", "A label such as Cr1 counts that element's sites, in the structure's order.", "The formation energy is relative to bcc Nb and antiferromagnetic bcc Cr.", "The relaxed crystal is itself among the listed phases, one from the Materials Project.", "r²SCAN puts the magnetic metals Cr, Fe and Co too low in energy beside many of their compounds, so one that has been made can seem unstable, most of all where that element is among its competing phases. In our tests, the formation energies of CoSb, Co₂P, Zr₂Co, HfCo₂, FeGe, FeSi and Cr₃Si lay about 0.1 to 0.2 eV per atom above measured ones, but those of Pt's alloys with Cr or Fe (CrPt₃, FePt, FePt₃ and Fe₃Pt) lay about as far below."], "caution": "Some of these results are doubtful; see the notes after them.", "values": {"formation_energy_eV_per_atom": 0.168, "energy_above_hull_meV_per_atom": 168, "cohesive_energy_eV_per_atom": 4.3, "band_gap_eV": 0.0, "states_at_fermi_level_per_eV_per_atom": 0.88, "unenhanced_sommerfeld_coefficient_mJ_per_K2_per_mol_of_atoms": 2.06, "density_g_per_cm3": 7.88, "volume_Å3_per_atom": 13.82, "magnetic_order": "antiferromagnetic", "kind_of_order_is_decided_in_this_method": false, "net_moment_μB_per_formula_unit": 0.0, "dimensions_of_bonding": 3, "is_polar": false, "nearest_neighbours_Å": {"Cr–Cr": 2.39, "Nb–Cr": 2.85}, "neighbours": {"Nb": "12 Cr (3 at 2.85, 3 at 2.86 and 6 at 2.88 Å) and 4 Nb (3 at 2.97 and 1 at 3.07 Å)", "Cr1": "6 Cr at 2.47 Å and 6 Nb at 2.86 Å [icosahedron]", "Cr2": "6 Cr (2 at 2.39, 2 at 2.47 and 2 at 2.48 Å) and 6 Nb (2 at 2.85 and 4 at 2.88 Å) [icosahedron]"}, "lowest_mixture_of_other_formulas": [{"formula": "Cr", "share_of_atoms": 0.667}, {"formula": "Nb", "share_of_atoms": 0.333}], "energy_above_that_mixture_meV_per_atom": 168}, "measured": ["Measured: density 7.6 g/cm³ (C14).", "Measured on NbCr2 (Fd-3m): formation enthalpy -0.0723 eV/atom (298 K).", "Measured on NbCr2 (cubic, Fd-3m): formation enthalpy -20.9 kJ/mol (298 K).", "Measured on NbCr2 (Fd-3m): formation enthalpy -20.9 kJ/mol, or -0.0722 eV/atom.", "Measured on NbCr2 (Fd-3m): volume 14.13 Å³/atom (diffraction)."], "structure": {"cell": {"a": 4.876, "c": 8.056}, "sites": [["Nb", "4f", "1/3", "2/3", 0.0595], ["Cr", "2a", 0, 0, 0], ["Cr", "6h", 0.8302, 0.6604, 0.25]], "relaxed_in": "r²SCAN", "before_relaxation": {"source": "a calculated one from the Materials Project", "space_group": "P6_3/mmc", "cell": {"a": 4.888, "c": 8.045}, "sites": [["Nb", "4f", "1/3", "2/3", 0.059], ["Cr", "2a", 0, 0, 0], ["Cr", "6h", 0.8304, 0.6608, 0.25]]}}, "notes_on_the_results": {"notes": ["Another structure of this formula, a measured one (COD 1524739) in space group Fd-3m, lies 17 meV per atom below the crystal. That structure has a formation energy of 0.151 eV per atom and 13.8 Å³ per atom, and is listed with 6 atoms in its primitive cell. On its own mesh of k-points, that structure's gap is zero in r²SCAN.", "The magnetic order is undecided, since the lowest states are too close to rank with confidence. DFT often gives a metal weak moments that the real one lacks, so this one's may not be real."]}, "run_times": {"relaxation_and_ground_state": ["r²SCAN single point, 14 runs (12 atoms): from 9 s (294 k-points, light settings) to 6.1 min (245 k-points, spin-polarised, light settings) on 4 vCPUs, summing to 23 min.", "r²SCAN single point, 9 runs (spin-polarised): from 34 s to 99 s (both of those: 12 atoms, 245 k-points, light settings) on 16 vCPUs, summing to 9.9 min.", "r²SCAN relaxation, 9 runs: from 12 s (12 atoms, 320 k-points, 6 steps) to 22 min (12 atoms, 320 k-points, spin-polarised, 13 steps) on 16 vCPUs, summing to 63 min.", "r²SCAN relaxation, with its SCF unconverged, 2 runs (12 atoms, 320 k-points, spin-polarised): 47 to 90 s each on 16 vCPUs.", "r²SCAN single point with band energies (24 atoms, 300 k-points, bands at 137 k-points, spin-polarised): 2.8 min on 16 vCPUs (AMD EPYC).", "Together these used 22 vCPU-hours."]}}